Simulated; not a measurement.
{"formula": "VCr4Ga", "space_group": "C2/m", "property": "Bader charges", "method": {"name": "r²SCAN, with Bader's analysis of the density", "program": "our DFT code", "known_error": "In our tests on over 100 crystals, our DFT code's and VASP's mean charges of an element differed by 0.01 e in the median, and by about 0.3 e at most, in perchlorates, where our DFT code's match a calculation with all the electrons."}, "notes": ["Sites are numbered by element in the order of the structure's list, and are given only where an element's atoms differ by 0.05 e or more.", "A Bader charge is not an oxidation state: in a salt it's usually smaller, and in an alloy it also counts how the atoms share the space.", "Our own script averages the atoms' charges, and gives any maximum of the density on a bond between two like atoms of a non-metal or metalloid to those atoms.", "Electrons between the atoms, as in an electride, count as an atom's unless the density has a maximum there.", "The remaining notes are on the crystal's structure and ground state.", "r²SCAN puts the magnetic metals Cr, Fe and Co too low in energy beside many of their compounds, so one that has been made can seem unstable, most of all where that element is among its competing phases.", "r²SCAN can give a metal moments that are too large, or that the real one lacks, and can choose the wrong order.", "r²SCAN's large moments on Cr made several metals' volumes over 5% too large in our tests."], "structure": {"cell": {"a": 9.458, "b": 3.022, "c": 5.914, "beta": 108.1}, "sites": [["V", "2a", 0, 0, 0], ["Cr", "4i", 0.3261, 0, 0.6689], ["Cr", "4i", 0.331, 0, 0.1597], ["Ga", "2c", 0, 0, 0.5]], "relaxed_in": "r²SCAN", "starting_structure": "a calculated one from the Alexandria database"}, "values": {"mean_charges_e": {"V": 0.48, "Cr": 0.03, "Ga": -0.62}, "charges_of_unlike_sites_e": {"Cr1": 0.06, "Cr2": 0.01}, "mean_basin_volumes_Å3": {"V": 11.9, "Cr": 13.1, "Ga": 16.1}}, "ground_state": {"method": "r²SCAN", "program": "our DFT code", "energy_above_hull_meV_per_atom": 39, "magnetic_order": "antiferromagnetic"}, "run_times": {"this_property": ["Our DFT code, r²SCAN single point with Bader charges (12 atoms, 540 k-points, spin-polarised): 42 s on 16 vCPUs (AMD EPYC)."]}}